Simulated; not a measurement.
{"formula": "ScMg14Ag", "space_group": "P4/mmm", "property": "relaxed structure and formation energy", "method": {"name": "r²SCAN", "program": "dft", "known_error": "On alloys and other crystals with few anions or none in our tests, it missed measured formation enthalpies by 0.05 eV per atom and volumes by 1.5% on average. Its competing phases and elements may have used any of our builds. Put on one zero, their energies agreed within 0.13 meV per atom in nine of ten, but about one magnetic run in fifty ended in another state."}, "notes": ["A learned potential took the relaxation's first steps, and DFT finished it. No distortion of lower symmetry was looked for, except any that an order of spins or orbitals brings, so the crystal may be unstable against one.", "The hull is built from a list of measured and predicted phases of these elements, in the same method. Most of those were relaxed by a learned potential and then loosely by DFT, which in a few left the potential's cell as it was.", "In our tests the cohesive energies of 22 transition metals missed by 0.4 eV per atom on average, and a compound carries its elements' errors in proportion.", "The states at the Fermi level are averaged over about 0.1 eV.", "A label such as Mg1 counts that element's sites, in the structure's order.", "The formation energy is relative to hcp Sc (ferromagnetic in r²SCAN, unlike the real metal; the moments lower that metal by about 40 meV per Sc atom), hcp Mg and fcc Ag.", "Our list of phases has no other structure of this formula, so none was compared."], "caution": "Some of these results are doubtful; see the notes after them.", "values": {"formation_energy_eV_per_atom": -0.009, "energy_above_hull_meV_per_atom": 33, "cohesive_energy_eV_per_atom": 1.94, "band_gap_eV": 0.0, "states_at_fermi_level_per_eV_per_atom": 0.37, "unenhanced_sommerfeld_coefficient_mJ_per_K2_per_mol_of_atoms": 0.87, "density_g_per_cm3": 2.33, "volume_Å3_per_atom": 21.93, "magnetic_order": "none", "dimensions_of_bonding": 3, "is_polar": false, "nearest_neighbours_Å": {"Mg–Ag": 2.94, "Mg–Mg": 3.01, "Sc–Mg": 3.1}, "neighbours": {"Sc": "14 Mg (8 at 3.10, 2 at 3.41 and 4 at 3.58 Å)", "Mg1": "12 Mg (8 at 3.17 and 4 at 3.58 Å) and 2 Sc at 3.41 Å", "Mg2": "12 Mg (8 at 3.01 and 4 at 3.58 Å) and 2 Ag at 3.41 Å", "Mg3": "14 Mg (8 at 3.09, 2 at 3.41 and 4 at 3.58 Å)", "Mg4": "10 Mg (8 at 3.02 and 2 at 3.41 Å), 2 Sc at 3.58 Å and 2 Ag at 3.58 Å", "Mg5": "1 Ag at 2.94 Å, 10 Mg at 3.01 to 3.54 Å and 1 Sc at 3.10 Å", "Ag": "10 Mg (8 at 2.94 and 2 at 3.41 Å)"}, "lowest_mixture_of_other_formulas": [{"formula": "ScMg7", "space_group": "I4/mmm", "share_of_atoms": 0.5, "formation_energy_eV_per_atom": -0.017, "structure_is_from": "Alexandria"}, {"formula": "Mg26Ag7", "space_group": "Fm-3", "share_of_atoms": 0.295, "formation_energy_eV_per_atom": -0.117, "structure_is_from": "the Materials Project"}, {"formula": "Mg", "share_of_atoms": 0.205}], "energy_above_that_mixture_meV_per_atom": 33}, "structure": {"cell": {"a": 7.167, "c": 6.83}, "sites": [["Sc", "1a", 0, 0, 0], ["Mg", "1b", 0, 0, 0.5], ["Mg", "1d", 0.5, 0.5, 0.5], ["Mg", "2e", 0, 0.5, 0.5], ["Mg", "2f", 0, 0.5, 0], ["Mg", "8r", 0.2596, 0.2596, 0.2408], ["Ag", "1c", 0.5, 0.5, 0]], "relaxed_in": "r²SCAN", "before_relaxation": {"source": "a calculated one from the Alexandria database", "space_group": "P4/mmm", "cell": {"a": 6.461, "c": 8.643}, "sites": [["Sc", "1a", 0, 0, 0], ["Mg", "1b", 0, 0, 0.5], ["Mg", "1d", 0.5, 0.5, 0.5], ["Mg", "2e", 0, 0.5, 0.5], ["Mg", "2f", 0, 0.5, 0], ["Mg", "8r", 0.2528, 0.2528, 0.2447], ["Ag", "1c", 0.5, 0.5, 0]]}}, "notes_on_the_results": {"notes": ["The crystal's relaxation moved far from the starting structure.", "No lower state came from starting with parallel or opposed spins."]}, "run_times": {"relaxation_and_ground_state": ["The learned potential PET-MAD, first guess at the structure, which DFT may not use (16 atoms): 11 s on 4 vCPUs (Intel Xeon).", "r²SCAN single point, 7 runs (16 atoms): from 13 s (150 k-points, light settings) to 29 s (36 k-points, spin-polarised) on 4 vCPUs (AMD EPYC), summing to 2.2 min.", "r²SCAN single point, 5 runs: from 12 s (16 atoms, 600 k-points) to 18 s (32 atoms, 48 k-points, spin-polarised, light settings) on 16 vCPUs, summing to 75 s.", "r²SCAN relaxation, 2 runs (16 atoms): 10 s (108 k-points, 6 steps) and 13 s (96 k-points, 9 steps) on 16 vCPUs (AMD EPYC).", "r²SCAN single point with band energies (16 atoms, 128 k-points, bands at 88 k-points): 10 s on 16 vCPUs (AMD EPYC).", "Together these used 38 vCPU-minutes."]}}